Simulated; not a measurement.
{"formula": "Al4GeO8", "space_group": "C2/m", "property": "quasiparticle band gap", "method": {"name": "G₀W₀ from r²SCAN, without phonons or spin–orbit coupling, but for the values that name the coupling", "program": "dft", "known_error": "In our tests on 11 crystals to which it gave over 7 eV, G₀W₀ from r²SCAN missed the measured band gap by 0.45 eV on average and by up to 0.9, and was too wide in all five oxides and too narrow in three of four fluorides."}, "notes": ["For the gap with spin–orbit coupling, each band edge is moved as the coupling moves it in r²SCAN.", "Excitons absorb light below this gap: by some tens of meV in a covalent semiconductor, by up to several tenths of an eV in an oxide, and by 1 to 4 eV where molecular ions or separate groups, such as NO₂⁻ or VO₄³⁻, hold them.", "The DFT code gives the quasiparticle levels, and our own scripts extrapolate them in plane waves and k-points and interpolate them onto a denser mesh of k-points.", "Coordinates of k are in the reciprocal axes of the conventional cell."], "values": {"band_gap_eV": 7.28, "gap_type": "indirect, but nearly direct", "valence_top_at": "zone-boundary point k = (1, 0, −0.5)", "conduction_bottom_at": "Γ", "least_direct_gap_eV": 7.34, "least_direct_gap_at": "Γ", "numerical_error_eV": 0.07, "quasiparticle_weight_at_valence_top": 0.8, "quasiparticle_weight_at_conduction_bottom": 0.86, "gap_between_the_same_states_in_r²SCAN_eV": 4.81, "gap_between_the_same_states_with_bare_exchange_eV": 15.0, "band_gap_with_spin_orbit_eV": 7.28, "least_direct_gap_with_spin_orbit_eV": 7.34}, "structure": {"cell": {"a": 11.731, "b": 2.911, "c": 9.144, "beta": 124.61}, "sites": [["Al", "4i", 0.2396, 0, 0.6357], ["Al", "4i", 0.4622, 0, 0.2856], ["Ge", "2a", 0, 0, 0], ["O", "4i", 0.1072, 0, 0.69], ["O", "4i", 0.1651, 0, 0.2205], ["O", "4i", 0.3557, 0, 0.5403], ["O", "4i", 0.4386, 0, 0.0773]], "relaxed_in": "r²SCAN", "starting_structure": "a calculated one, made by putting other elements into a structure from the Materials Project or the Crystallography Open Database and relaxing it with the learned potential PET-OMat"}, "ground_state": {"method": "r²SCAN", "program": "dft", "energy_above_hull_meV_per_atom": 16, "band_gap_eV": 4.8, "magnetic_order": "none"}, "notes_on_the_results": {"notes": ["On 54 k-points, with the screening and the empty bands cut off at 100 eV, G₀W₀'s gap is an unconverged 6.93 eV. Extrapolating the mesh, from 24 and 54 points, changes that by −0.02 eV. Extrapolating the basis, by runs with harder PAW files and cutoffs of up to 260 eV on a coarser mesh, and by a remainder that is fitted to higher cutoffs in small cells, changes it by +0.37 eV. An edge lies between the mesh's points, where the correction is interpolated. The numerical error is about ±0.07 eV, mostly from the basis.", "Spin–orbit coupling changes r²SCAN's gap by under 0.02 eV."]}, "run_times": {"this_property": ["G₀W₀@r²SCAN quasiparticle energies with their ground state, 4 runs (13 atoms): from 5 s (6 k-points, 329 bands, 100 eV screening cutoff) to 17 s (6 k-points, 671 bands, 165 eV screening cutoff) on 4 vCPUs (AMD EPYC), summing to 44 s.", "G₀W₀@r²SCAN quasiparticle energies with their ground state, 2 runs (13 atoms): 11 s (54 k-points, 329 bands, 100 eV screening cutoff) and 17 s (6 k-points, 1,276 bands, 260 eV screening cutoff) on 16 vCPUs (AMD EPYC).", "r²SCAN single point with band energies, 2 runs (13 atoms, 80 k-points): 6 s (bands at 22 k-points) and 7 s (bands at 1 k-point) on 4 vCPUs.", "r²SCAN+SOC single point with band energies (13 atoms, 80 k-points, with a search for the band edges over many further k-points): 12 s on 16 vCPUs (AMD EPYC).", "Together these used 14 vCPU-minutes."]}}